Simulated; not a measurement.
{"formula": "WCr5Ir6", "space_group": "P2/m", "property": "orbital make-up of the electronic states", "method": {"name": "r²SCAN, with Löwdin's projections of the states", "program": "our DFT code", "known_error": "In our tests on 61 crystals, our DFT code and VASP agreed within 0.05 eV on a centre and 1 point on a share nine times in ten, but another choice of orbitals often changes a share by 10 to 60% of itself, and typically moves a centre by 0.1 eV, or by 0.3 for an early metal's d and 0.7 for a metal's p."}, "notes": ["Our DFT code projects the states on free atoms' orbitals, made orthogonal by Löwdin's method, and our own script averages over energy, so counts and shares are approximate.", "A shell's centre is the mean energy of the middle 80% of its filled states, over all its element's atoms, and its marks are the means around their 10% and 90% points. Its count includes its share of the bonds, so a formally empty shell has one too.", "Energies are from the Fermi level, and states are counted down to −12 eV, or −17 for W 5d and Cr 3d. A shell may have gaps between its marks, so its centre is a mean and needn't be a level. Weight in a distant band can pull a mark far out, and the centre too.", "Densities of states are of both spins, and are converged to about 5%, except beside narrow peaks and in dips. Those at the Fermi level are averaged over about 0.1 eV, so beside a steep edge they take in its tail.", "The rest of the states lies in shells that aren't named, such as most elements' outer s, or in no orbital, as between the atoms. Most metals' empty p shells aren't projected on, so their neighbours' counts and shares take in part of that weight.", "These states are calculated without spin–orbit coupling, which would split Ir 5d and W 5d.", "The remaining notes are on the crystal's structure and ground state.", "r²SCAN puts the magnetic metals Cr, Fe and Co too low in energy beside many of their compounds, so one that has been made can seem unstable, most of all where that element is among its competing phases.", "r²SCAN can give a metal moments that are too large, or that the real one lacks, and can choose the wrong order.", "r²SCAN's large moments on Cr made several metals' volumes over 5% too large in our tests."], "values": {"filled_shells": {"W 5d": {"electrons_per_atom": 4.8, "centre_eV": -3.54, "lower_mark_eV": -6.0, "upper_mark_eV": -0.7}, "Cr 3d": {"electrons_per_atom": 5.0, "centre_eV": -2.04, "lower_mark_eV": -4.9, "upper_mark_eV": -0.4}, "Ir 5d": {"electrons_per_atom": 7.9, "centre_eV": -3.32, "lower_mark_eV": -5.5, "upper_mark_eV": -0.9}}, "states_at_the_fermi_level_per_eV_per_atom": 0.75, "mean_states_per_eV_per_atom_in_ranges_from_the_fermi_level": {"−1.5 to 0 eV": 1.26, "−0.3 to 0 eV": 1.0, "0 to 0.3 eV": 0.63, "0 to 1.5 eV": 0.56}, "shares_at_the_fermi_level_percent": {"Cr 3d": 43, "Ir 5d": 35, "W 5d": 5, "the rest": 16}, "states_at_the_fermi_level_per_eV_per_atom_of_its_element": {"W 5d": 0.47, "Cr 3d": 0.78, "Ir 5d": 0.53}}, "structure": {"cell": {"a": 4.602, "b": 5.491, "c": 6.611, "beta": 92.68}, "sites": [["W", "1a", 0, 0, 0], ["Cr", "1b", 0, 0.5, 0], ["Cr", "2m", 0.3468, 0, 0.66], ["Cr", "2n", 0.3409, 0.5, 0.667], ["Ir", "2j", 0.5, 0.2513, 0], ["Ir", "4o", 0.1566, 0.251, 0.3316]], "relaxed_in": "r²SCAN", "starting_structure": "a calculated one from the Alexandria database"}, "ground_state": {"method": "r²SCAN", "program": "our DFT code", "energy_above_hull_meV_per_atom": 1, "magnetic_order": "antiferromagnetic"}, "notes_on_the_results": {"notes": ["Within 1.5 eV of the Fermi level the density of states, per eV and atom and averaged over about 0.1 eV, is highest (1.68) at −0.80 eV. Within 1.5 eV of the Fermi level it is lowest (0.38) at +0.85 eV."]}, "run_times": {"this_property": ["Our DFT code, r²SCAN single point with density of states (24 atoms, 168 k-points, 840-point k-mesh for the density of states, spin-polarised): 9.8 min on 16 vCPUs (Intel Xeon)."]}}